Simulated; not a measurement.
{"step": "CH3N(CH)CH2CH(CH3)O* → CH3N(C)CH2CH(CH3)O* + H*", "face": "Ni(111)", "about": "Part of a network of reactions for the thermal atomic layer deposition of Ni on itself. The slab was cut from the crystal at rev-vdW-DF2's lattice (a = 3.497 Å), and is 6.1 Å thick, with its lowest 50% of atoms held. It's a magnet in rev-vdW-DF2, with up to 0.7 μB on an atom, and the learned potentials that proposed its structures take no spin. In rev-vdW-DF2's tests of this slab with Cl, CO and an adatom, a finer k-mesh than the energies' moved an energy of adsorption by up to 0.01 eV (0.8%), a wider cell (where the site was the same) by 0.007 eV (0.4%), and more held layers by 0.01 eV (0.6%), where the percentages are of those energies' mean size. r²SCAN+rVV10 makes the clean slab a stronger magnet than rev-vdW-DF2 does (0.81 μB an atom against 0.65), and can stand apart on it: counted from CH₄ and H₂, it puts a C atom 0.48 eV higher, against at most 0.13 on the pure metals without spin.", "method": "Plane-wave PAW DFT in our DFT code. rev-vdW-DF2 made the structures and vibrations, from starts that learned potentials proposed, and r²SCAN+rVV10, optB88-vdW and RPBE are single points on those structures. optB88-vdW is close kin to rev-vdW-DF2, so their agreement shows little, and RPBE has no dispersion, so it binds large fragments too weakly. A star marks what is adsorbed. Each fragment is alone in its cell on a clean face, where a film that grows is crowded and rough. Energies are electronic, with no zero-point energy unless they say so. The slab is Ni64, with its lowest 32 atoms held, in a cell of 0.85 nm² by 25 Å, with a dipole correction. Its k-mesh is 2×2 shifted for structures and 3×3 shifted for energies, which are extrapolated from a Gaussian smearing of 0.2 eV. Each energy had a search for lower electronic states. rev-vdW-DF2's also tested for a magnet, and the other methods have spin only where it found one. Wavenumbers are with the slab held still, so by the reduced mass the stretch of a bond to one of its atoms is too low, by up to about half where that atom is much the lighter. Reactants and products are each at their lowest found, and apart, from runs that aren't among those timed here. Atoms count as bonded within 1.22 times the sum of their covalent radii plus 0.1 Å, and hollows of different stacking aren't told apart.", "search": "The learned potential PET-MAD began 18 scans and 40 guesses with the bonds half made, and refined the lowest, which it also tried at 24 other places. Another learned potential climbed from 32 copies of the lowest tops. DFT tried 4 of the lowest paths, and a lower one may exist. Moves between sites and conformers are taken to be faster than the step. One calculator jumped between all these structures, which is the likely cause of any warning on its trajectory's energy.", "known_errors": ["Against 15 barriers of small molecules on Ru, Rh, Ir and NiAl, derived from measurements (three are those of functionals that match molecular beams, one of them RPBE), the mean absolute error was 0.41 eV (46% of the mean size) in rev-vdW-DF2, 0.50 (55%) in r²SCAN+rVV10, 0.35 (39%) in optB88-vdW and 0.16 (18%) in RPBE. On average rev-vdW-DF2 put the 7 from the gas 0.56 eV (77%) too low, the 5 splittings on the surface 0.29 eV (31%) too low and the 3 recombinations 0.28 eV (22%) too high. In rev-vdW-DF2, 29 differences between them of over 0.2 eV (0.87 on average) were 58% off, and 86% had the right sign. So rev-vdW-DF2 missed our pass mark (0.2 eV and 25%, with differences under 50% off and 85% right in sign). RPBE met it. Trends between faces are barely tested. No measured case had a halogen, a precursor or a large ligand, or was on Mo or a silicide.", "A random 162 steps were searched again on PET-MAD alone, about three times as hard and from another seed. In rev-vdW-DF2 its top was over 0.1 eV lower (about 14% of a typical barrier) in 24, and that much higher in 11. Only 10 of the lower ones were converged saddles that lead to the products, and those were at most 0.5 eV lower.", "As a test of the program alone, VASP made r²SCAN+rVV10 single points on the same structures for 1099 steps of smaller fragments without spin. Its barriers differed from our DFT code's by a mean 0.004 eV (0.6% of their mean size), and by at most 0.03."], "outcome": "The top is a saddle that was converged on DFT's forces, with a negative curvature along its mode. DFT relaxations from its two sides gave the structures before and after it. Those could stop at 0.05 eV/Å, so either may be a shelf and no true minimum.", "top_above_the_reactants_eV": {"rev-vdW-DF2": 0.09, "r²SCAN+rVV10": 0.13, "optB88-vdW": 0.13, "RPBE": 0.16, "range": "0.07 eV, 55% of their mean size (0.04 eV without RPBE)"}, "reaction_energy_eV": {"rev-vdW-DF2": -0.79, "r²SCAN+rVV10": -0.73, "optB88-vdW": -0.78, "RPBE": -0.72, "range": "0.07 eV, 9% of their mean size (0.06 eV without RPBE)", "signs": "agree"}, "rates": {"about": "By transition-state theory, at kT/h over the highest in free energy of the top and the two sides, with no tunnelling, diffusion or count of equivalent paths. Where two fragments meet, a constant is per site, and is to be multiplied by both coverages. The adsorbate's atoms vibrate harmonically on a rigid slab, with imaginary modes and those under 50 cm⁻¹ raised to that, which understates the entropy of what is loosely bound.", "°C": [200, 300, 400], "forward": {"rev-vdW-DF2_zero_point_change_to_the_top_eV": -0.11, "rev-vdW-DF2_prefactor_over_the_top_at_300_°C_per_s": "6.4e+12", "log10_rate_constant_per_s": {"rev-vdW-DF2": [12.9, 12.9, 13.0], "r²SCAN+rVV10": [12.6, 12.7, 12.7], "optB88-vdW": [12.5, 12.6, 12.7], "RPBE": [12.3, 12.4, 12.5], "range": [0.6, 0.5, 0.5], "range_without_RPBE": [0.4, 0.3, 0.3]}}, "backward": {"rev-vdW-DF2_zero_point_change_to_the_top_eV": -0.04, "rev-vdW-DF2_prefactor_over_the_top_at_300_°C_per_s": "1.1e+13", "log10_rate_constant_per_s": {"rev-vdW-DF2": [4.0, 5.6, 6.8], "r²SCAN+rVV10": [4.3, 5.9, 7.0], "optB88-vdW": [3.8, 5.5, 6.6], "RPBE": [4.1, 5.7, 6.9], "range": [0.5, 0.4, 0.4], "range_without_RPBE": [0.5, 0.4, 0.4]}}}, "in_rev-vdW-DF2": {"apart": {"CH3N(CH)CH2CH(CH3)O*": "C to 3 Ni; H to 1 Ni; O to 3 Ni", "CH3N(C)CH2CH(CH3)O*": "C to 3 Ni; O to 3 Ni", "H*": "H to 3 Ni"}, "along_the_path": {"before": {"eV_against_the_top_on_the_structures_mesh": -0.09, "parting_C1–H2_Å": 1.18, "bonded": "C to 3 Ni; H to 1 Ni; O to 3 Ni"}, "top": {"eV_against_the_top_on_the_structures_mesh": 0.0, "parting_C1–H2_Å": 1.43, "bonded": "C to 3 Ni; H to 1 Ni; O to 3 Ni"}, "after": {"eV_against_the_top_on_the_structures_mesh": -0.76, "parting_C1–H2_Å": 2.63, "bonded": "C to 3 Ni; H to 3 Ni; O to 3 Ni"}}, "at_the_top": {"bonds_to_the_slab_Å": {"C1–Ni(s)": [1.89, 1.91, 1.93], "H2–Ni(s)": [1.56], "O17–Ni(s)": [1.96, 1.98, 1.98]}, "own_bonds_Å": {"C1–N3": 1.36, "N3–C4": 1.46, "N3–C8": 1.46, "C8–C11": 1.54, "C11–C13": 1.52, "C11–O17": 1.44}, "bader_charge_e": -0.72, "bader_charges_e": {"C1": 0.09, "N3": -1.06, "C4": 0.33, "C8": 0.34, "C11": 0.49, "C13": 0.02, "O17": -1.05}, "work_function_eV": {"clean": 5.33, "with_it": 3.62}, "d_band_centre_of_the_bonded_atoms_when_clean_eV": -1.46, "moment_of_the_cell_μB": {"clean": 41.45, "with_it": 40.27}, "largest_move_of_a_slab_atom_Å": 0.1, "wavenumbers_cm-1": "649i 66 80 129 137 153 202 227 231 282 303 343 388 397 440 505 521 552 656 823 857 887 919 1032 1060 1083 1091 1100 1171 1223 1274 1293 1319 1349 1355 1396 1422 1426 1427 1438 1453 1700 2893 2906 2910 2930 2979 2988 3001 3012 3030", "structure_Å": "C1 0.00 0.00 1.32; H2 1.42 0.11 1.33; N3 -0.28 -0.13 2.65; C4 0.61 -0.90 3.52; H5 0.41 -0.64 4.56; H6 1.65 -0.64 3.28; H7 0.49 -1.98 3.37; C8 -1.68 -0.02 3.08; H9 -1.69 0.19 4.16; H10 -2.13 0.83 2.54; C11 -2.51 -1.29 2.78; H12 -1.97 -2.18 3.17; C13 -3.89 -1.20 3.39; H14 -3.83 -1.15 4.49; H15 -4.42 -0.30 3.02; H16 -4.48 -2.08 3.11; O17 -2.61 -1.45 1.36; Ni(s) -0.14 1.45 0.09; Ni(s) 1.17 -0.77 0.06; Ni(s) -1.29 -0.71 0.07; Ni(s) -2.59 -2.94 0.07; Ni(s) -3.87 -0.70 0.05"}}, "run_times": ["a search for a fragment's poses with the learned potential PET-MAD (81 atoms): 797 s on 16 vCPUs (AMD EPYC).", "a search for a step's saddles with the learned potential PET-MAD (81 atoms): 1,656 s on 16 vCPUs (AMD EPYC).", "rev-vdW-DF2 search for a saddle and its ends in our DFT code, with the learned potential PET-MAD choosing the steps, 2 runs (81 atoms): 941 to 1,304 s each on 16 vCPUs (AMD EPYC, Intel Xeon).", "rev-vdW-DF2 relaxation of a slab in our DFT code (64 atoms): 78 s on 16 vCPUs (AMD EPYC).", "rev-vdW-DF2 single point on a slab in our DFT code, with a search for lower electronic states, 3 runs (64 to 81 atoms): 123 to 237 s each on 16 vCPUs (AMD EPYC).", "r²SCAN+rVV10 single point on a slab in our DFT code, with a search for lower electronic states, 2 runs (64 to 81 atoms): 391 to 859 s each on 16 vCPUs (AMD EPYC).", "optB88-vdW single point on a slab in our DFT code, with a search for lower electronic states, 2 runs (64 to 81 atoms): 463 to 609 s each on 16 vCPUs (Intel Xeon).", "RPBE single point on a slab in our DFT code, with a search for lower electronic states, 2 runs (64 to 81 atoms): 187 to 349 s each on 16 vCPUs (Intel Xeon).", "searches for saddles and their ends with a learned potential, and not DFT (81 atoms): 17 s on one shared H100.", "rev-vdW-DF2 force constants of an adsorbate by finite differences in our DFT code, 3 runs (81 atoms): 704 to 1,154 s each on 16 vCPUs (AMD EPYC)."]}